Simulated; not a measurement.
{"formula": "Nb2MnB2", "space_group": "Immm", "property": "magnetocrystalline anisotropy and orbital moments", "method": {"name": "r²SCAN with spin–orbit coupling, in the projected form, by second variation, summed by tetrahedra", "program": "dft", "known_error": "On 20 ferromagnetic metals in our tests, given their measured structures and orders, it had the measured easy direction for 16 and the anisotropy constant within a factor of two for 10, but another order can reverse its sign. r²SCAN has no unique form for spins that can tilt. On 60 random magnets with small cells, in the DFT code but with smearing, older PAW data and coarser k-meshes, the spin–orbit part in its multicollinear form, which we trust less, differed from the projected form's by a median of 21%, and had the other sign for 6. In the projected form, second variation came within 10% of self-consistent runs for 56 of the 58 of those that had both."}, "notes": ["The anisotropy is for 0 K, and includes the dipolar energy. We haven't tested the orbital moments against measurements.", "The remaining notes are on the crystal's structure and ground state.", "r²SCAN can give a metal moments that are too large, or that the real one lacks, and can choose the wrong order."], "structure": {"cell": {"a": 3.29, "b": 4.797, "c": 7.334}, "sites": [["Nb", "4i", 0, 0, 0.2931], ["Mn", "2b", 0, 0.5, 0.5], ["B", "4g", 0, 0.3091, 0]], "relaxed_in": "r²SCAN", "starting_structure": "a calculated one from the Alexandria database"}, "values": {"anisotropy_constant_MJ_per_m3": 0.32, "anisotropy_energy_meV_per_magnetic_atom": 0.12, "easy_axis": "b", "hard_axis": "a", "direction_is_clear_of_the_k_point_error": true, "orbital_moments_μB": {"spins along b": {"Nb": -0.006, "Mn": 0.02}, "spins along c": {"Nb": -0.001, "Mn": 0.008}}}, "ground_state": {"method": "r²SCAN", "program": "dft", "energy_above_hull_meV_per_atom": 57, "magnetic_order": "antiferromagnetic"}, "notes_on_the_results": {"notes": ["In the calculated order, spins are parallel out to 3.29 Å, and opposed in all of the Mn–Mn pairs at 4.68 Å and in none at 4.80 Å. The real crystal's pattern can be another.", "Spin–orbit coupling is added to the collinear state by second variation. In r²SCAN the spin moments within atomic spheres are Nb ±0.12, Mn ±2.52, B ±0.05 μB.", "The easiest direction is b. Spins along c cost 0.116 meV per magnetic atom more, and along a, the hardest, 0.375. The barrier between the first two is K = 0.321 MJ/m³, to within about 0.045 from the k-points and how they are summed.", "In meV per magnetic atom, the energy along c less that along b is made of +0.079 from spin–orbit coupling in second variation with smearing, +0.001 from removing the smearing and +0.036 from the dipolar fields between the atoms (without a sample's shape). Half the change in each element's spin–orbit energy is Nb +0.164, Mn −0.081, B +0.001. That splits what two elements cause together equally between them, and would add up to the first part if second order were exact.", "Orbital moments are means over a site's atoms, projected on orthogonalised (Löwdin) atomic orbitals, in second variation, and positive where parallel to the atom's spin.", "The dipolar part is summed over the spin density of the run without spin–orbit coupling. It leaves out each atom's field on itself, taking an atom to be all the points that lie nearest to it. With touching spheres as the atoms, it would be +0.033 meV per magnetic atom, in place of +0.036.", "In its projected form, r²SCAN sees the spin density only along the direction that is being tested, so a tilt of the spins away from that direction has no exchange field.", "The finest k-mesh has 3,168 points. The directions' energies are summed on it by tetrahedra, which have no smearing but converge more slowly with the k-mesh. The density, the spin and orbital moments and the elements' shares have a Gaussian smearing of 0.1 eV. The PAW data and the cutoff, of 528 eV, are the defaults of the DFT code.", "The remaining notes are on the crystal's structure and ground state.", "Another structure of this formula, one built by analogy in space group P4/mbm, lies 12 meV per atom below the crystal."]}, "run_times": {"this_property": ["r²SCAN single point (10 atoms, 396 k-points, spin-polarised): 17 s on 4 vCPUs (Intel Xeon).", "NumPy and SciPy, dipolar sum over the spin density: 4 s on 4 vCPUs (Intel Xeon).", "r²SCAN single point with force-theorem magnetic anisotropy, continued from the converged state (10 atoms, 396 k-points, 3,168-point k-mesh for the non-self-consistent bands, spin-polarised): 3.3 min on 4 vCPUs (Intel Xeon).", "Together these used 15 vCPU-minutes."]}}